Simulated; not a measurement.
{"formula": "KBS2O8", "space_group": "P4/ncc", "property": "lattice thermal conductivity", "of": {"temperature_K": 600}, "method": {"name": "the phonons' Boltzmann equation with three-phonon, four-phonon and isotope scattering, and wave-like tunnelling between branches, on forces from r²SCAN", "program": "The DFT code, and phono3py 4.13, with our own scripts for the force constants, the four-phonon rates and the isotopes' scattering", "known_error": "In our test of r²SCAN near 300 K on 44 crystals that are bonded in three dimensions, it lay typically 13% above single crystals' measured values and 50% above polycrystals', and one in ten was off by a factor of 2. Our first tests had four-phonon rates from the quartic constants alone. With this record's method, on r²SCAN's or r²SCAN+rVV10's forces from the DFT code, 68 crystals' conductivities near 300 K lay a median of 12% above their measured values, and missed them by a factor of 1.3 on average. Most of those have no molecular ion."}, "notes": ["The crystal is taken as perfectly ordered, and any mixing of its elements on one kind of site, as in a solid solution, would usually lower the conductivity, and greatly if their masses differ widely.", "The conductivity is a mean over directions, for the perfect lattice as it is at 0 K, whether or not that survives to this temperature.", "The force constants were fitted to the forces in 30 randomly displaced supercells, with Born charges found by perturbation theory with r²SCAN.", "The strongest bonds set the cubic forces' share, which says little of a loosely held atom.", "The carriers' medians are weighted by the heat that each mode carries, and that of the free path needn't be the product of the other two. These medians follow whichever modes still carry the heat, so more scattering can raise them.", "The carriers' speed along a direction is only its part that way, and the figures that name no direction are of the mean.", "Branches are counted from the lowest at each wavevector.", "The phonons' mesh has 125 wavevectors, and a listed mode's share of the heat is that of all its equivalent wavevectors together. The modes nearest Γ also stand for the longer waves that the mesh misses, so their shares, and those of the lowest frequencies, depend on the mesh. The four-phonon rates are sampled at random, so the lifetime and share of a mode that is scattered mostly that way can be far off.", "Tunnelling between branches is in the conductivity, and is left out of the shares of the heat and of the medians.", "An element's sites are numbered in the order in which the structure lists them.", "Wavevectors q are in the reciprocal axes of the conventional cell.", "The remaining notes are on the crystal's structure and ground state.", "The gap in r²SCAN is typically 20 to 30% too narrow, by our tests."], "values": {"conductivity_W_per_m_K": 1.3, "conductivity_by_axis_W_per_m_K": {"a": 0.69, "b": 0.69, "c": 2.6}, "isotopically_pure_conductivity_W_per_m_K": 1.3, "conductivity_in_100_nm_grains_W_per_m_K": 1.2, "conductivity_by_axis_within_one_100_nm_grain_W_per_m_K": {"a": 0.65, "b": 0.65, "c": 2.4}, "frequency_below_which_heat_is_carried_in_100_nm_grains_cm-1": {"50%": 79, "90%": 716}, "percent_of_heat_by_the_lowest_three_branches_in_100_nm_grains": 36, "lattice_thermal_diffusivity_mm2_per_s": 0.48, "isochoric_heat_capacity_MJ_per_m3_K": 2.73, "heat_carriers": {"median_free_path_nm": 3.3, "median_speed_km_per_s": 2.6, "median_lifetime_ps": 1.3, "percent_of_heat_capacity_that_carries_half_the_heat": 2.1}, "heat_carriers_along_the_best_direction": {"median_speed_km_per_s": 2.8, "median_lifetime_ps": 1.2, "percent_of_heat_capacity_that_carries_half_the_heat": 2.0}, "heat_carriers_along_the_worst_direction": {"median_speed_km_per_s": 1.7, "median_lifetime_ps": 2.6, "percent_of_heat_capacity_that_carries_half_the_heat": 0.3}, "frequency_below_which_heat_is_carried_cm-1": {"50%": 71, "90%": 696}, "percent_of_heat_by_frequency_cm-1": {"0 to 100": 56, "100 to 200": 13, "200 to 300": 5, "300 to 400": 0, "400 to 500": 1, "500 to 600": 9, "600 to 700": 6, "700 to 800": 2, "800 to 900": 1, "900 to 1000": 2, "over 1000": 4}, "percent_of_heat_by_branch": {"1": 9, "2": 10, "3": 21, "4": 2, "5": 5, "6": 6, "7 to 144": 48}, "modes_that_carry_the_most_heat": [{"branch": 3, "at": "q = (0, 0, 1/5)", "equivalent_wavevectors": 2, "frequency_cm-1": 53, "speed_km_per_s": 5.7, "lifetime_ps": 9.0, "percent_of_heat": 7.1}, {"branch": 3, "at": "q = (1/5, 0, 1/5)", "equivalent_wavevectors": 8, "frequency_cm-1": 57, "speed_km_per_s": 5.1, "lifetime_ps": 2.8, "percent_of_heat": 5.4}, {"branch": 3, "at": "q = (1/5, 1/5, 1/5)", "equivalent_wavevectors": 8, "frequency_cm-1": 61, "speed_km_per_s": 4.5, "lifetime_ps": 2.2, "percent_of_heat": 3.0}, {"branch": 3, "at": "q = (1/5, 0, 0)", "equivalent_wavevectors": 4, "frequency_cm-1": 29, "speed_km_per_s": 3.7, "lifetime_ps": 5.3, "percent_of_heat": 2.7}, {"branch": 1, "at": "q = (1/5, 0, 0)", "equivalent_wavevectors": 4, "frequency_cm-1": 19, "speed_km_per_s": 2.5, "lifetime_ps": 10.0, "percent_of_heat": 2.4}, {"branch": 5, "at": "q = (2/5, 1/5, 1/5)", "equivalent_wavevectors": 16, "frequency_cm-1": 65, "speed_km_per_s": 3.6, "lifetime_ps": 1.6, "percent_of_heat": 2.2}, {"branch": 2, "at": "q = (1/5, 1/5, 1/5)", "equivalent_wavevectors": 8, "frequency_cm-1": 41, "speed_km_per_s": 2.5, "lifetime_ps": 5.1, "percent_of_heat": 2.0}, {"branch": 2, "at": "q = (1/5, 0, 1/5)", "equivalent_wavevectors": 8, "frequency_cm-1": 33, "speed_km_per_s": 2.7, "lifetime_ps": 3.4, "percent_of_heat": 1.9}], "heat_capacity_weighted_anharmonic_linewidth_percent_of_frequency": 3.6, "cubic_forces_at_classical_thermal_displacements_percent_of_harmonic": 18, "four_phonon_percent_of_heat_carrying_phonons_scattering": 17, "tunnelling_percent_of_conductivity": 25}, "structure": {"origin_choice": 2, "cell": {"a": 9.002, "c": 7.438}, "sites": [["K", "4c", 0.25, 0.25, 0.0654], ["B", "4b", 0.75, 0.25, 0], ["S", "8f", 0.0944, 0.9056, 0.25], ["O", "16g", 0.049, 0.1217, 0.8257], ["O", "16g", 0.118, 0.7188, 0.8905]], "relaxed_in": "r²SCAN", "starting_structure": "a calculated one from the Materials Project"}, "ground_state": {"method": "r²SCAN", "program": "dft", "energy_above_hull_meV_per_atom": 0, "magnetic_order": "none"}, "notes_on_the_results": {"notes": ["The isotopes' scattering is by Tamura's formula, with each atom's density of modes from our own sum over 6,944 wavevectors, in place of phono3py's widths.", "The four-phonon rates are our own sum of the golden rule. Beside the quartic constants, their amplitude has the cubic ones in second order, which cancel much of the quartic term where stiff bonds swing.", "Resonances, which the three-phonon rates already count, are subtracted from the four-phonon ones, and a rate that then falls below zero is set to zero.", "The conductivity would be 18% higher without four-phonon scattering, and 1% lower in the relaxation-time approximation.", "Our own correction for the longest sound waves, which phono3py's mesh samples poorly, gives 9% of the conductivity.", "The grains' walls are taken to scatter every phonon. The conductivity in grains includes 0.33 W/(m K) of tunnelling, which was calculated again with the walls' scattering added to the modes' widths. The values by axis within one grain include tunnelling.", "Tunnelling isn't calculated again for the mean values without four-phonon scattering and with one isotope of each element, but is held at 0.33 W/(m K).", "By the fitted force constants, the lowest optical mode at Γ is 55 cm⁻¹, moving the atoms mostly along c, with 62% of its kinetic energy on O (32% on O2 and 30% on O1) and 32% on S; and the lowest mode of the waves that double the cell, at X, is 43 cm⁻¹, moving the atoms mostly along c, with 56% of its kinetic energy on O (29% on O2 and 27% on O1), 29% on S and 10% on K. A mode can be low because its atoms are heavy, so these shares needn't show which atom is held most loosely.", "A separate calculation of its harmonic spectrum, by frozen waves, found no imaginary mode at its own wavevectors."]}, "run_times": {"this_property": ["Drawing of randomly displaced supercells: 3 s on 4 vCPUs (AMD EPYC).", "r²SCAN single point, 34 runs: from 8 s (144 atoms, 1 k-point) to 55 s (240 atoms, 4 k-points) on 16 vCPUs, summing to 11 min.", "r²SCAN DFPT permittivity and Born charges with their ground state (48 atoms, 3×3×3 k-mesh, further k-points of its own for the field's response): 26 s on 16 vCPUs (AMD EPYC).", "phono3py and our own script, phonon Boltzmann transport with three-phonon scattering and randomly sampled four-phonon processes, after a fit of force constants to given forces (48 atoms, 125 three-phonon q-points): 18 min on 16 vCPUs (AMD EPYC).", "Together these used 8.0 vCPU-hours."]}}